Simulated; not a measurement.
{"formula": "BaInAs", "space_group": "Pnma", "property": "plasma frequency and Fermi velocity", "method": {"name": "r²SCAN+rVV10", "program": "The DFT code and BoltzTraP2 26.3.1", "known_error": "In our tests on 28 metals, its plasma frequencies missed the measured ones by 13% in the median and were mostly too high, most of all in the magnets Fe and FeSn, at 1.7 and 2.6 times the measured."}, "notes": ["BoltzTraP2 interpolated the bands from 660 irreducible k-points. The sums over the Fermi surface are at 300 K, without spin–orbit coupling. The plasma frequency is Drude's, unscreened. All electrons are taken to have one mean free path λ, which isn't calculated. Correlations that make electrons heavier are left out."], "caution": "Some of these results are doubtful; see the notes after them.", "values": {"plasma_frequency_eV": 1.13, "rms_fermi_velocity_1e5_m_per_s": 4.53, "resistivity_times_mean_free_path_1e-16_ohm_m2": 189, "lowest_plasma_frequency_eV": 0.85, "highest_plasma_frequency_eV": 1.47, "resistivity_times_mean_free_path_along_best_axis_1e-16_ohm_m2": 126, "resistivity_times_mean_free_path_along_worst_axis_1e-16_ohm_m2": 293}, "structure": {"cell": {"a": 7.855, "b": 5.062, "c": 9.541}, "sites": [["Ba", "4c", 0.1338, 0.25, 0.1631], ["In", "4c", 0.4924, 0.25, 0.9243], ["As", "4c", 0.1558, 0.25, 0.8237]], "relaxed_in": "r²SCAN+rVV10", "starting_structure": "a calculated one from the Open Quantum Materials Database"}, "ground_state": {"method": "r²SCAN+rVV10", "program": "dft", "energy_above_hull_meV_per_atom": 0, "magnetic_order": "none"}, "notes_on_the_results": {"notes": ["The plasma frequency is 1.47 eV along b, 0.96 along c and 0.85 along a, with a root mean square of 1.13. On their own k-mesh, these sums have 0.075 states per eV and atom at the Fermi level.", "The resistivity times λ is 126 × 10⁻¹⁶ Ω m² along b, 223 along c and 293 along a, with a harmonic mean of 189.", "In this method it has few carriers, whose number rests on a slight overlap of the bands, so these figures are only rough."]}, "run_times": {"this_property": ["r²SCAN+rVV10 single point with band energies, 7 runs (12 atoms, 120 k-points): from 11 s (bands at 45 k-points) to 37 s (bands at 660 k-points) on 16 vCPUs (AMD EPYC), summing to 2.7 min.", "BoltzTraP2, band interpolation and Boltzmann transport, 4 runs (12 atoms, 5 bands): from 3 s (45 irreducible k-points) to 5 s (660 irreducible k-points) on 4 vCPUs (AMD EPYC), summing to 15 s.", "Together these used 45 vCPU-minutes."]}}